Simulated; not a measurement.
{"formula": "CrTe2", "space_group": "P-3m1", "property": "relaxed structure and ground state", "method": {"name": "r²SCAN+rVV10", "program": "dft", "spin_orbit_shift_from": {"band gap": "r²SCAN+rVV10+SOC", "formation energy": "r²SCAN+rVV10+SOC"}, "in_general": "The crystal is relaxed with density functional theory in a plane-wave PAW code, using r²SCAN+rVV10, with spin. That is r²SCAN, a meta-GGA functional, with the nonlocal rVV10 term for dispersion forces. DFT starts from a learned potential's guess (PET-MAD or PET-OMat) where that lies near the starting structure, and from the starting structure too where the guess goes far. A few collinear magnetic orders are tried wherever a moment survives, and the relaxation keeps the starting symmetry unless such an order lowers it. All this is at 0 K, for perfectly ordered crystals, without zero-point energy, spin–orbit coupling or a Hubbard U.", "caveats": ["In our tests, without rVV10, r²SCAN made most magnetic metals' net moments too large, a few by over half. A weak moment can be several times too large, and even a large one may not be real.", "The ground state's runs didn't search the filling of the open d or f shell, so a state of lower energy, perhaps with a gap, may have been missed."]}, "notes": ["In our tests, without rVV10, r²SCAN made most magnetic metals' net moments too large, a few by over half. A weak moment can be several times too large, and even a large one may not be real."], "caution": "Some of these results are doubtful; see the notes after them.", "structure": {"cell": {"a": 3.837, "c": 6.116}, "sites": [["Cr", "1a", 0, 0, 0], ["Te", "2d", "1/3", "2/3", 0.2517]], "relaxed_in": "r²SCAN+rVV10", "starting_structure": "a calculated one from the Materials Project", "before_relaxation": {"space_group": "P-3m1", "cell": {"a": 3.863, "c": 6.2}, "sites": [["Cr", "1a", 0, 0, 0], ["Te", "2d", "1/3", "2/3", 0.2479]]}}, "values": {"volume_Å3_per_atom": 25.99, "density_g_per_cm3": 6.54, "formation_energy_eV_per_atom": -0.365, "cohesive_energy_eV_per_atom": 3.28, "band_gap_eV": 0.0, "formation_energy_with_spin_orbit_eV_per_atom": -0.367, "band_gap_with_spin_orbit_eV": 0.0, "magnetic_order": "ferromagnetic", "net_spin_moment_μB_per_formula_unit": 2.56, "largest_atomic_spin_moment_μB": 2.96}, "notes_on_the_results": {"notes": ["Relaxed CrTe₂: space group P-3m1, 3 atoms in the primitive cell, 25.99 Å³ per atom, 6.54 g/cm³", "Neighbours: Cr has 6 Te at 2.70 Å [CrTe₆ octahedron]. Te has 3 Cr at 2.70 Å. The shortest Cr–Cr distance is 3.84 Å.", "The strongest bonds, judged by their lengths, form layers, and the shortest contact between those is Te–Te at 3.76 Å.", "Formation energy: −0.365 eV per atom, from antiferromagnetic bcc Cr (space group Im-3m) and trigonal Te (space group P3_121).", "Magnetism: undecided, since the lowest states are too close to rank with confidence. One has opposed spins and no net moment, and the results here are for another, which is ferromagnetic, with a net moment of 2.56 μB per formula unit (μ₀M = 0.382 T). The moments within atomic spheres, whose radii are about 0.4 of each atom's shortest bond and so grow with it, are Cr 2.96, Te −0.19 μB.", "This is the lowest state found from eight collinear starts. On the structure relaxed from parallel spins, rougher runs with fewer k-points give the states these energies in meV per Cr, by the share of Cr–Cr pairs that are opposed: parallel, 0; none at 3.84 Å, all at 6.12 Å and none at 6.64 Å, +1.4; 1/3 at 3.84 Å, none at 6.12 Å and 2/3 at 6.64 Å, +54; 2/3 at 3.84 Å, none at 6.12 Å and 1/3 at 6.64 Å, +92. With each relaxed and with the full k-points, the best other state lies 2.4 meV per Cr higher. The list leaves out further states, from +94 up.", "Band gap (r²SCAN+rVV10): none, so it is a metal. The density of states at the Fermi level, averaged over about 0.1 eV, is 0.43 per eV per atom. Its spin polarisation is 29%, in favour of the majority spin.", "In r²SCAN+rVV10 it is a metal with spin–orbit coupling and without it. The coupling raises the density of states at the Fermi level by 0.01 per eV per atom, to 0.44.", "Spin moments in μB with the coupling (and without it, on the same k-mesh), given without their signs, and started from the ground state's own along c: Cr 2.96 (2.95), Te 0.19 (0.20), net 2.57 (2.54) per formula unit. Orbital moments aren't counted.", "In r²SCAN+rVV10 the coupling lowers the formation energy by 0.002 eV per atom, to −0.367."]}, "run_times": {"this_calculation": ["r²SCAN+rVV10 single point, 8 runs: from 5 s (3 atoms, 450 k-points, light settings) to 23 s (12 atoms, 144 k-points, spin-polarised, light settings) on 4 vCPUs, summing to 90 s.", "r²SCAN+rVV10 single point, 2 runs (spin-polarised, light settings): 5 s (6 atoms, 288 k-points) and 9 s (12 atoms, 144 k-points) on 16 vCPUs (AMD EPYC).", "r²SCAN+rVV10 relaxation, 3 runs (spin-polarised): from 11 s (6 atoms, 300 k-points, 7 steps) to 46 s (3 atoms, 3,468 k-points, 4 steps) on 4 vCPUs, summing to 77 s.", "r²SCAN+rVV10 relaxation, 2 runs (spin-polarised): 4 s (3 atoms, 3,179 k-points, 5 steps) and 4 s (6 atoms, 1,734 k-points, 6 steps) on one H100 GPU.", "r²SCAN+rVV10 single point with band energies (3 atoms, 3,468 k-points, bands at 349 k-points, spin-polarised): 26 s on 4 vCPUs (Intel Xeon 6975P-C).", "r²SCAN+rVV10 single point with density of states (3 atoms, 2,250 k-points, spin-polarised): 44 s on 4 vCPUs (Intel Xeon Platinum 8488C).", "r²SCAN+rVV10+SOC single point with density of states (3 atoms, 2,250 k-points): 81 s on 16 vCPUs (Intel Xeon).", "Together these used 41 vCPU-minutes and 9 s of an H100."]}}